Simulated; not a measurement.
{"formula": "LiBr·H2O", "space_group": "Pmma", "property": "refractive index and optical absorption", "method": {"name": "r²SCAN+rVV10 by independent particles, moved to HSE06's gap, without excitons, local fields, phonons or spin–orbit coupling", "program": "dft", "known_error": "In our tests on 54 crystals with direct gaps over 1.2 eV, it missed the refractive index measured below the gap by 3% on average, while Abbe numbers were about a quarter too high, and absorption near the edge was often only half the measured."}, "notes": ["Local fields would lower the index and the absorption most for light polarised perpendicular to its layers. In our tests on four layered semiconductors, that index less the one within the layers was 0.2 to 0.6 too high, so a large birefringence may be half the real one, and a small one many times too small or of the wrong sign.", "The remaining notes are on the crystal's structure and ground state.", "The gap in r²SCAN+rVV10 is typically 20 to 30% too narrow, by our tests."], "values": {"refractive_index_at_long_wavelengths": 1.7, "electronic_permittivity": 2.87, "refractive_index_at_589_nm": 1.72, "refractive_index_at_589_nm_by_polarisation": {"along a": 1.67, "along b": 1.73, "along c": 1.75}, "birefringence_at_long_wavelengths": 0.077, "birefringence_at_589_nm": 0.082, "abbe_number": 43, "onset_of_direct_absorption_at_1_per_μm_eV": 5.95, "onset_above_band_gap_eV": 0.17, "onset_of_direct_absorption_at_10_per_μm_eV": 6.63, "direct_absorption_at_589_nm_per_μm": 0, "efficiency_of_an_ideal_solar_cell_0.5_μm_thick_by_direct_absorption_percent": 0.0}, "structure": {"cell": {"a": 5.953, "b": 4.004, "c": 5.232}, "sites": [["Li", "2a", 0, 0, 0], ["O", "2e", 0.25, 0, 0.2588], ["H", "4k", 0.25, 0.1901, 0.3761], ["Br", "2f", 0.25, 0.5, 0.7588]], "relaxed_in": "r²SCAN+rVV10", "starting_structure": "a calculated one from the Alexandria database"}, "ground_state": {"method": "r²SCAN+rVV10", "program": "dft", "energy_above_hull_meV_per_atom": 0, "magnetic_order": "none"}, "notes_on_the_results": {"notes": ["Every transition is moved up by 0.70 eV, which makes the least direct gap 5.89 eV, as in HSE06. The band gap in HSE06 is 5.79 eV, and without phonons nothing is absorbed between the two.", "The transition across r²SCAN+rVV10's least direct gap, at Γ, is allowed: its Kane energy 2|p|²/m is 3.01 eV, as a mean over polarisations (9.0 along a, 0.00 along b and 0.00 along c). Another strong transition lies only 0.14 eV higher, and isn't counted.", "Some polarisation reaches 1 per μm at 5.90 eV, and at 6.32 eV all of them do, a spread of 0.42 eV. By axis, it is first reached at 5.90 eV along a, 6.32 eV along b and 6.03 eV along c.", "Up to 13 eV, the mean ε₂, smoothed by 0.1 eV, has peaks of 4.7 at 9.4 eV and 5.7 at 11.0 eV.", "The onsets share the error of HSE06's gap. In our tests on crystals other than halides to which it gave 4 to 6 eV, HSE06 missed 14 measured band gaps by 0.4 eV on average, nearly always too narrow, and 28 edges of absorption by as much, either way."]}, "run_times": {"this_property": ["HSE06 single point with band energies (10 atoms, 54 k-points, bands at 5 k-points): 6 s on 16 vCPUs (Intel Xeon).", "r²SCAN+rVV10 single point with independent-particle optics (10 atoms, 144 k-points, 72-point k-mesh for the optics, 47 bands, k·p interpolation between the k-points): 28 s on 4 vCPUs (Intel Xeon).", "r²SCAN+rVV10 single point with independent-particle optics (10 atoms, 144 k-points, 1 k-point for the optics, 19 empty bands): 13 s on 4 vCPUs (Intel Xeon).", "Together these used 4.3 vCPU-minutes."]}}